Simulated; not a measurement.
{"material": "La(111) on Ti₂N(111) (anti-rutile structure)", "family": "metal films on conducting carbides and nitrides", "design": {"metal": "La(111)", "substrate": "Ti2N(111)"}, "interface": "La(111) on Ti₂N(111) (anti-rutile structure)", "metal_structure": "fcc", "model": "A clean film on a clean face, at 0 K. It is strained to a common cell with at least six of its atoms to a layer, and never to a smaller one or a multiple of that, even where the two lattices match, so it usually meets the face at many different sites. The work of adhesion is the work to part them, or twice the metal's surface energy if that is less. The contact angle follows from it by the Young–Dupré equation.", "method": "r²SCAN+rVV10 with PAW at 450 eV, in the DFT code. The learned potential PET-MAD searched for the face's reconstruction and the film's placing, and DFT relaxed the lowest that it found, with the ceramic's lower half held and the film's outer layers rigid. There is no dipole correction. Each material's crystal and surface energy, and an insulator's band edges, were calculated once beforehand, and aren't among this design's timed runs.", "check_against_measurements": {"summary": "The work of adhesion was compared with published wetting, mostly read at second hand (Samsonov 1980, Xiao 1996, Nicholas 1998, Frage 2002, and others). Nearly all is of liquid drops, whose works were divided by 0.78, the median ratio of the liquids' measured tensions to the calculated surface energies. Only six pairs on these crystals were scored, too few for a verdict. Changes between Ag, Cu, Co and Ni on TiN were 0.89 J/m² off, against 1.68 for predicting none. The one change of substrate was 2.7 J/m² off, against a single doubtful angle for Co on ZrN, so the least change is supported only for a change of metal. On TiN and TiC, Ag, Cu, Co and Sn came out 0.5 to 1.2 J/m² too high. Pairs that reacted in the laboratory or were disputed were left out, though some are allowed here, such as Co on TiC. The angle was not scored, and the height is unchecked. Those six are all on the rock salt structure. Two that were found later, Cu on Mo₂C and Ag on Ti₂SnC, were missed by 0.1 and 0.2 J/m². The second was calculated to wet fully, so its value is just twice silver's surface energy. The other structures are unchecked, as are films of Sb, Bi and compounds.", "properties": {"work of adhesion": {"bar": "missed, with an error in a change of 1.30 J/m² where at most 0.45 was allowed, on 4 independent changes where 8 were needed", "least_change_taken_as_resolved": "1.5 J/m²"}}}, "work_of_adhesion_J_per_m2": 1.7, "work_to_part_J_per_m2": 2.15, "work_to_part_before_sides_relax_J_per_m2": 2.4, "work_to_part_by_PET_MAD_J_per_m2": 1.91, "given_back_as_sides_relax_J_per_m2": {"film": 0.17, "ceramic": 0.08}, "contact_angle_degrees": 0, "metal_surface_energy_J_per_m2": 0.85, "ceramic_surface_energy_mean_of_both_faces_J_per_m2": 2.54, "first_layer_above_highest_ceramic_atom_angstrom": 2.54, "first_layer_to_nearest_ceramic_atom": {"La–Ti": {"least_angstrom": 2.77, "mean_angstrom": 3.12, "film_atoms": 11, "film_atoms_near_the_least": 5, "near_means_within_angstrom": 0.35}, "La–N": {"least_angstrom": 2.62, "mean_angstrom": 3.14, "film_atoms": 11, "film_atoms_near_the_least": 7, "near_means_within_angstrom": 0.35}}, "in_the_top_angstrom_of_a_cell_of_the_bare_face": "2 N and 4 Ti", "area_angstrom2": 128.4, "film_principal_strains": [0.0519, -0.0633], "angle_as_laid_between_film_shortest_in_plane_bond_and_face_shortest_repeat_degrees": 8.1, "k_mesh": [3, 2, 1], "crystals": ["Ti₂N is indexed in P42/mnm, with a = 4.925 Å, c = 3.019 Å, as DFT relaxed it. It started from the Crystallography Open Database's entry 1100031, which PET-MAD relaxed first."], "structure_relaxed_by_PET_MAD": {"cell_angstrom": [[7.354, 5.557, 0.0], [-8.398, 11.114, 0.0], [0.0, 0.0, 29.876]], "elements": ["Ti", "Ti", "Ti", "Ti", "Ti", "Ti", "Ti", "Ti", "Ti", "Ti", "Ti", "Ti", "N", "N", "N", "N", "Ti", "Ti", "Ti", "Ti", "N", "N", "N", "N", "Ti", "Ti", "Ti", "Ti", "N", "N", "N", "N", "Ti", "Ti", "Ti", "Ti", "Ti", "Ti", "Ti", "Ti", "Ti", "Ti", "Ti", "Ti", "N", "N", "N", "N", "Ti", "Ti", "Ti", "Ti", "Ti", "Ti", "Ti", "Ti", "Ti", "Ti", "Ti", "Ti", "N", "N", "N", "N", "Ti", "Ti", "Ti", "Ti", "N", "N", "N", "N", "Ti", "Ti", "Ti", "Ti", "Ti", "Ti", "Ti", "Ti", "Ti", "Ti", "Ti", "Ti", "N", "N", "N", "N", "Ti", "Ti", "Ti", "Ti", "N", "N", "N", "N", "La", "La", "La", "La", "La", "La", "La", "La", "La", "La", "La", "La", "La", "La", "La", "La", "La", "La", "La", "La", "La", "La", "La", "La", "La", "La", "La", "La", "La", "La", "La", "La", "La", "La", "La", "La", "La", "La", "La", "La", "La", "La", "La", "La"], "positions_angstrom": [[-1.248, 7.767, 5.558], [0.329, 13.324, 5.558], [-5.447, 13.324, 5.558], [4.528, 7.767, 5.558], [1.674, 8.171, 5.78], [-4.102, 8.171, 5.78], [-2.525, 13.728, 5.78], [0.097, 2.614, 5.78], [-0.106, 10.481, 5.756], [-5.883, 10.481, 5.756], [4.093, 4.924, 5.756], [-1.684, 4.924, 5.756], [-2.874, 6.56, 5.5], [-1.296, 12.117, 5.5], [1.325, 1.003, 5.5], [2.902, 6.56, 5.5], [2.843, 10.905, 5.914], [-2.934, 10.905, 5.914], [7.042, 5.348, 5.914], [1.266, 5.348, 5.914], [0.001, 8.736, 6.795], [-5.776, 8.736, 6.795], [4.2, 3.179, 6.795], [-1.577, 3.179, 6.795], [-2.814, 6.606, 7.736], [-1.236, 12.163, 7.736], [1.386, 1.049, 7.736], [2.963, 6.606, 7.736], [2.872, 10.907, 7.95], [-2.904, 10.907, 7.95], [7.071, 5.35, 7.95], [1.295, 5.35, 7.95], [0.072, 7.018, 7.94], [1.65, 12.575, 7.94], [-4.126, 12.575, 7.94], [5.849, 7.018, 7.94], [-1.65, 9.274, 7.915], [-0.073, 14.831, 7.915], [2.548, 3.717, 7.915], [4.126, 9.274, 7.915], [1.222, 9.689, 8.15], [-4.554, 9.689, 8.15], [5.421, 4.132, 8.15], [-0.356, 4.132, 8.15], [-1.577, 7.538, 9.091], [0.0, 13.095, 9.091], [2.622, 1.981, 9.091], [4.199, 7.538, 9.091], [3.025, 10.915, 10.03], [-2.726, 10.867, 10.004], [7.21, 5.351, 10.021], [1.429, 5.335, 9.993], [-1.435, 5.912, 10.401], [0.144, 11.494, 10.404], [-5.635, 11.47, 10.374], [4.334, 5.916, 10.377], [-3.28, 8.044, 10.166], [-1.707, 13.623, 10.142], [0.902, 2.489, 10.154], [2.477, 8.066, 10.125], [1.313, 9.767, 10.254], [-4.447, 9.744, 10.248], [5.514, 4.2, 10.25], [-0.272, 4.18, 10.249], [-0.431, 8.645, 10.415], [-6.189, 8.631, 10.423], [3.767, 3.086, 10.386], [-2.013, 3.054, 10.428], [-3.286, 6.462, 11.418], [-1.696, 12.01, 11.351], [0.9, 0.895, 11.384], [2.47, 6.463, 11.324], [1.437, 9.734, 12.293], [-4.301, 9.718, 12.296], [-2.812, 15.228, 12.305], [-0.158, 4.058, 12.297], [-1.312, 10.402, 12.6], [-7.067, 10.426, 12.577], [2.814, 4.806, 12.45], [-2.854, 4.834, 12.591], [0.695, 6.879, 12.276], [-5.079, 6.896, 12.393], [-3.506, 12.451, 12.148], [-0.903, 1.274, 12.396], [-0.283, 8.642, 12.589], [-6.071, 8.664, 12.572], [3.876, 3.075, 12.582], [-1.924, 3.035, 12.586], [-2.004, 7.562, 12.704], [-0.505, 13.196, 12.66], [2.18, 2.018, 12.627], [3.663, 7.558, 12.633], [0.514, 11.44, 12.647], [-5.214, 11.411, 12.675], [4.668, 5.818, 12.705], [-1.008, 5.813, 12.642], [-1.485, 15.512, 15.472], [3.778, 17.885, 15.002], [1.691, 14.461, 15.135], [-3.098, 19.362, 15.236], [-4.854, 16.143, 15.194], [-0.012, 18.688, 15.44], [-4.994, 22.226, 15.467], [-7.3, 19.464, 15.103], [-1.225, 22.202, 15.16], [-8.192, 22.748, 15.294], [-3.584, 25.73, 15.63], [1.224, 16.711, 18.036], [-0.937, 13.782, 18.175], [4.46, 16.307, 18.389], [-0.599, 20.318, 18.233], [-2.449, 17.163, 18.126], [2.948, 19.764, 18.009], [-2.18, 23.866, 18.257], [-4.191, 20.816, 18.284], [1.259, 23.272, 18.257], [-5.836, 24.186, 18.362], [-7.671, 21.138, 18.325], [3.048, 17.675, 21.356], [1.137, 14.644, 21.356], [-0.774, 11.613, 21.356], [1.426, 21.212, 21.356], [-0.485, 18.18, 21.356], [-2.395, 15.15, 21.356], [-0.196, 24.748, 21.356], [-2.106, 21.717, 21.356], [-4.017, 18.686, 21.356], [-3.728, 25.253, 21.356], [-5.639, 22.222, 21.356], [-0.581, 15.991, 24.376], [4.862, 18.517, 24.376], [2.951, 15.486, 24.376], [-2.203, 19.528, 24.376], [-4.114, 16.497, 24.376], [1.33, 19.022, 24.376], [-3.825, 23.064, 24.376], [-5.735, 20.033, 24.376], [-0.292, 22.559, 24.376], [-7.357, 23.569, 24.376], [-1.914, 26.095, 24.376]]}, "structure_relaxed_by_DFT": {"cell_angstrom": [[7.354, 5.557, 0.0], [-8.398, 11.114, 0.0], [0.0, 0.0, 29.876]], "elements": ["Ti", "Ti", "Ti", "Ti", "Ti", "Ti", "Ti", "Ti", "Ti", "Ti", "Ti", "Ti", "N", "N", "N", "N", "Ti", "Ti", "Ti", "Ti", "N", "N", "N", "N", "Ti", "Ti", "Ti", "Ti", "N", "N", "N", "N", "Ti", "Ti", "Ti", "Ti", "Ti", "Ti", "Ti", "Ti", "Ti", "Ti", "Ti", "Ti", "N", "N", "N", "N", "Ti", "Ti", "Ti", "Ti", "Ti", "Ti", "Ti", "Ti", "Ti", "Ti", "Ti", "Ti", "N", "N", "N", "N", "Ti", "Ti", "Ti", "Ti", "N", "N", "N", "N", "Ti", "Ti", "Ti", "Ti", "Ti", "Ti", "Ti", "Ti", "Ti", "Ti", "Ti", "Ti", "N", "N", "N", "N", "Ti", "Ti", "Ti", "Ti", "N", "N", "N", "N", "La", "La", "La", "La", "La", "La", "La", "La", "La", "La", "La", "La", "La", "La", "La", "La", "La", "La", "La", "La", "La", "La", "La", "La", "La", "La", "La", "La", "La", "La", "La", "La", "La", "La", "La", "La", "La", "La", "La", "La", "La", "La", "La", "La"], "positions_angstrom": [[-1.248, 7.767, 5.558], [0.329, 13.324, 5.558], [-5.447, 13.324, 5.558], [4.528, 7.767, 5.558], [1.674, 8.171, 5.78], [-4.102, 8.171, 5.78], [-2.525, 13.728, 5.78], [0.097, 2.614, 5.78], [-0.106, 10.481, 5.756], [-5.883, 10.481, 5.756], [4.093, 4.924, 5.756], [-1.684, 4.924, 5.756], [-2.874, 6.56, 5.5], [-1.296, 12.117, 5.5], [1.325, 1.003, 5.5], [2.902, 6.56, 5.5], [2.843, 10.905, 5.914], [-2.934, 10.905, 5.914], [7.042, 5.348, 5.914], [1.266, 5.348, 5.914], [0.001, 8.736, 6.795], [-5.776, 8.736, 6.795], [4.2, 3.179, 6.795], [-1.577, 3.179, 6.795], [-2.814, 6.606, 7.736], [-1.236, 12.163, 7.736], [1.386, 1.049, 7.736], [2.963, 6.606, 7.736], [2.872, 10.907, 7.95], [-2.904, 10.907, 7.95], [7.071, 5.35, 7.95], [1.295, 5.35, 7.95], [0.072, 7.018, 7.94], [1.65, 12.575, 7.94], [-4.126, 12.575, 7.94], [5.849, 7.018, 7.94], [-1.65, 9.274, 7.915], [-0.073, 14.831, 7.915], [2.548, 3.717, 7.915], [4.126, 9.274, 7.915], [1.222, 9.689, 8.15], [-4.554, 9.689, 8.15], [5.421, 4.132, 8.15], [-0.356, 4.132, 8.15], [-1.577, 7.538, 9.091], [0.0, 13.095, 9.091], [2.622, 1.981, 9.091], [4.199, 7.538, 9.091], [3.015, 10.926, 10.033], [-2.759, 10.902, 10.005], [7.201, 5.362, 10.029], [1.396, 5.356, 9.989], [-1.465, 5.879, 10.372], [0.107, 11.463, 10.369], [-5.661, 11.441, 10.344], [4.301, 5.879, 10.315], [-3.267, 8.035, 10.169], [-1.703, 13.612, 10.144], [0.922, 2.481, 10.177], [2.472, 8.06, 10.116], [1.308, 9.765, 10.23], [-4.449, 9.739, 10.238], [5.512, 4.191, 10.228], [-0.285, 4.162, 10.231], [-0.399, 8.593, 10.383], [-6.171, 8.598, 10.399], [3.81, 3.024, 10.374], [-1.996, 3.013, 10.414], [-3.273, 6.441, 11.427], [-1.684, 12.001, 11.356], [0.926, 0.875, 11.407], [2.494, 6.452, 11.3], [1.417, 9.7, 12.262], [-4.304, 9.681, 12.279], [-2.825, 15.219, 12.269], [-0.171, 4.031, 12.272], [-1.321, 10.343, 12.546], [-7.039, 10.394, 12.609], [2.77, 4.756, 12.363], [-2.864, 4.784, 12.6], [0.704, 6.856, 12.297], [-5.067, 6.849, 12.425], [-3.46, 12.457, 12.253], [-0.904, 1.227, 12.411], [-0.284, 8.599, 12.589], [-6.042, 8.628, 12.542], [3.854, 3.056, 12.589], [-1.927, 2.996, 12.578], [-2.008, 7.507, 12.697], [-0.476, 13.172, 12.643], [2.164, 1.972, 12.684], [3.657, 7.516, 12.612], [0.493, 11.406, 12.641], [-5.184, 11.38, 12.683], [4.643, 5.786, 12.718], [-1.008, 5.768, 12.64], [-1.534, 15.215, 15.308], [3.406, 17.613, 15.1], [1.744, 14.354, 15.14], [-3.208, 19.28, 15.223], [-4.879, 15.896, 15.03], [-0.082, 18.467, 15.622], [-4.999, 22.27, 15.548], [-7.19, 19.499, 15.039], [-1.329, 22.125, 15.134], [-8.311, 22.687, 15.252], [-3.455, 25.701, 15.445], [1.213, 16.607, 18.379], [-0.753, 13.708, 18.422], [4.692, 16.309, 18.465], [-0.488, 20.373, 18.44], [-2.494, 17.169, 18.347], [3.046, 19.708, 18.259], [-2.09, 23.821, 18.435], [-3.884, 20.746, 18.482], [1.378, 23.328, 18.268], [-5.645, 24.272, 18.5], [-7.508, 21.152, 18.429], [3.032, 17.645, 21.393], [1.121, 14.614, 21.393], [-0.79, 11.583, 21.393], [1.41, 21.182, 21.393], [-0.501, 18.15, 21.393], [-2.412, 15.12, 21.393], [-0.212, 24.718, 21.393], [-2.123, 21.687, 21.393], [-4.033, 18.656, 21.393], [-3.745, 25.223, 21.393], [-5.655, 22.192, 21.393], [-0.597, 15.961, 24.413], [4.846, 18.487, 24.413], [2.935, 15.456, 24.413], [-2.219, 19.498, 24.413], [-4.13, 16.467, 24.413], [1.313, 18.992, 24.413], [-3.841, 23.034, 24.413], [-5.752, 20.003, 24.413], [-0.308, 22.529, 24.413], [-7.373, 23.539, 24.413], [-1.93, 26.065, 24.413]]}, "work_of_adhesion_is_capped": "The calculated work to part is larger than the metal's own work of cohesion, so the work of adhesion is the latter. The work to part is the interface's, and a margin of under about 0.1 J/m² doesn't settle which would break first.", "run_times": ["search of a film's placings with PET-MAD (140 atoms): 75 s on 16 vCPUs (Intel Xeon).", "r²SCAN+rVV10 relaxation of a slab, 5 runs (44 to 140 atoms): 208 to 1,135 s each on 16 vCPUs (AMD EPYC, Intel Xeon)."]}